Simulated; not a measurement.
{"formula": "ZnIn", "space_group": "P2_1/m", "property": "Bader charges", "method": {"name": "r²SCAN, with Bader's analysis of the density", "program": "our DFT code", "known_error": "In our tests on over 100 crystals, our DFT code's and VASP's mean charges of an element differed by 0.01 e in the median, and by about 0.3 e at most, in perchlorates, where our DFT code's match a calculation with all the electrons."}, "notes": ["A Bader charge is not an oxidation state: in a salt it's usually smaller, and in an alloy it also counts how the atoms share the space.", "Our own script averages the atoms' charges, and gives any maximum of the density on a bond between two like atoms of a non-metal or metalloid to those atoms.", "Electrons between the atoms, as in an electride, count as an atom's unless the density has a maximum there."], "values": {"mean_charges_e": {"Zn": -0.18, "In": 0.18}, "mean_basin_volumes_Å3": {"Zn": 17.7, "In": 23.8}}, "structure": {"cell": {"a": 4.183, "b": 4.271, "c": 5.088, "beta": 113.92}, "sites": [["Zn", "2e", 0.0746, 0.25, 0.1514], ["In", "2e", 0.3656, 0.25, 0.7284]], "relaxed_in": "r²SCAN", "starting_structure": "a calculated one from the Alexandria database"}, "ground_state": {"method": "r²SCAN", "program": "our DFT code", "energy_above_hull_meV_per_atom": 48, "magnetic_order": "none"}, "notes_on_the_results": {"notes": ["The remaining notes are on the crystal's structure and ground state.", "The crystal's structure is within 0.1 Å of space group Cmcm.", "Another structure of this formula, one from OQMD in space group P6_3/mmc, lies 25 meV per atom below the crystal."]}, "run_times": {"this_property": ["Our DFT code, r²SCAN single point with Bader charges (4 atoms, 2,574 k-points): 18 s on 16 vCPUs (Intel Xeon)."]}}